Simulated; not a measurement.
{"material": "amorphous Si₅₀Te₅₀ oxide", "nominal_atomic_percent": {"O": 66.67, "Si": 16.67, "Te": 16.67}, "how_its_cells_were_made": "The learned potential PET-MAD-S 1.6 cooled 6 melts of about 102 atoms (starting temperature 3400 to 4100 K) at 74 to 89 K/ps, with its pressure corrected to DFT's, to 45% of their starting temperature, and then to 300 K in a few ps. VASP, in r²SCAN+rVV10 without spin, then relaxed each glass's atoms and volume at 0 K. Springs kept the hot anions from pairing. So fast a quench leaves more disorder than a real glass has, and the composition may really crystallise or unmix.", "cell": "Number 5 of 6. One cell's values scatter about the glass's.", "atoms_in_the_cell": {"O": 68, "Si": 17, "Te": 17}, "structure": {"method": "A learned potential's quench, last relaxed in r²SCAN+rVV10 by our DFT code.", "cubic_cell_side_angstrom": 11.435, "positions_angstrom": {"O": [[11.24, 3.45, 4.8], [3.49, 9.35, 5.9], [3.62, 6.79, 4.3], [8.83, 2.42, 0.31], [10.59, 0.21, 11.22], [8.18, 9.52, 10.48], [5.34, 4.37, 8.62], [9.98, 8.57, 0.88], [9.54, 10.05, 5.64], [1.86, 0.22, 0.39], [4.81, 10.45, 4.11], [11.38, 3.85, 11.29], [3.16, 9.63, 11.21], [0.13, 10.66, 2.02], [6.15, 8.73, 5.82], [8.59, 7.41, 7.4], [9.36, 5.51, 4.34], [9.75, 3.38, 2.65], [5.5, 11.07, 6.57], [6.01, 2.53, 10.35], [0.69, 4.56, 2.52], [6.97, 9.1, 8.17], [9.21, 0.81, 2.33], [3.95, 1.55, 5.7], [8.68, 3.37, 6.14], [11.2, 0.38, 7.09], [7.69, 10.12, 1.68], [8.23, 7.8, 3.11], [4.19, 5.19, 6.4], [3.48, 6.17, 8.77], [0.77, 9.71, 6.01], [1.94, 8.07, 9.59], [5.69, 9.14, 10.59], [9.99, 5.82, 9.38], [7.52, 4.72, 9.98], [7.17, 3.8, 1.8], [0.69, 10.76, 9.48], [6.63, 1.16, 1.53], [3.26, 8.88, 2.67], [1.89, 3.89, 9.33], [5.83, 6.85, 7.82], [0.69, 1.94, 2.77], [1.29, 4.87, 7.21], [4.6, 4.08, 2.21], [1.42, 7.07, 2.95], [4.76, 1.5, 8.29], [10.83, 3.32, 7.52], [3.79, 6.5, 1.62], [5.21, 4.99, 11.23], [2.22, 11.26, 3.52], [0.84, 6.59, 0.28], [11.34, 7.41, 7.83], [4.09, 11.19, 1.72], [2.71, 4.47, 0.35], [2.17, 7.15, 6.78], [6.5, 2.04, 6.45], [8.41, 0.95, 4.96], [11.01, 0.2, 4.26], [6.55, 11.42, 9.56], [7.02, 3.11, 4.15], [2.04, 2.54, 7.09], [9.18, 4.93, 0.55], [4.22, 0.68, 10.71], [2.64, 11.36, 7.44], [7.22, 6.59, 5.73], [10.15, 9.74, 8.03], [0.55, 2.0, 9.2], [4.06, 9.24, 8.54]], "Si": [[7.68, 2.33, 5.4], [4.09, 5.01, 0.98], [4.74, 5.67, 7.88], [10.8, 10.27, 6.6], [5.42, 1.15, 9.72], [11.29, 3.32, 3.14], [6.81, 9.78, 9.61], [3.41, 11.15, 0.26], [5.03, 9.85, 5.64], [0.69, 0.31, 3.06], [6.02, 4.14, 10.07], [3.03, 7.29, 2.85], [5.16, 1.19, 6.76], [3.58, 10.41, 3.06], [8.74, 3.59, 1.42], [6.93, 7.81, 7.01], [0.97, 3.34, 8.03]], "Te": [[7.64, 6.24, 3.95], [0.01, 6.33, 1.84], [2.11, 1.03, 6.04], [0.45, 10.29, 0.1], [1.43, 6.4, 8.79], [2.3, 9.38, 7.39], [5.89, 2.61, 2.63], [10.74, 0.54, 9.05], [9.78, 7.92, 8.78], [1.59, 3.08, 11.04], [9.21, 10.96, 3.95], [9.42, 4.25, 10.15], [10.19, 4.52, 6.03], [3.96, 8.25, 10.15], [2.56, 5.72, 5.59], [8.15, 8.48, 0.87], [8.26, 0.48, 0.74]]}}, "density": {"method": "The volume that VASP's r²SCAN+rVV10 gave after the learned potential's quench.", "known_error": "It was 4% from the measured density (root mean square) in 45 oxide glasses and dense films.", "g_per_cm3": 4.15}, "thermal_conductivity": {"method": "Calculated by the harmonic theory of Allen and Feldman, in r²SCAN+rVV10 without spin, by our plane-wave PAW DFT code. That relaxed the cell's atoms again at its volume, to 0.003 eV/Å, and found its force constants by perturbation theory, at 500 eV and Γ. They were interpolated to 4×4×4 wavevectors, with the long-ranged forces of the Born charges. A mode's diffusivity sums its couplings to the others by the heat flux, and we gave that sum's delta function a Gaussian's standard deviation of 1.2 meV, which is four spacings of the lower half of the modes. The modes have Bose–Einstein statistics, and the structure is frozen at every temperature. Anharmonicity, the long free paths of sound waves, any electrons' heat and a film's interfaces are left out.", "known_error": "It usually reads low, and it failed its check on films. For about 55 bulk oxide glasses at room temperature, it gave a median 0.8 of the measured value, and 0.65 to 1.1 for eight in ten. About a quarter of those were measured as diffusivities, which we multiplied by our own heat capacities. For 19 oxide and nitride films the median was 0.8 too, but that range was 0.5 to 1.6, and it predicted the changes between one laboratory's films no better than assuming none. In–Zn and In–Ga–Zn oxides read 0.45 to 0.75, and no oxide of Hf or Zr could be checked. Other temperatures are nearly unchecked, and the cold values can be much lower still, as Si₃N₄'s was at 100 K.", "cautions": ["Some of these results are doubtful; see the notes after them."], "at_300_k_w_per_m_k": 0.61, "along_x_y_and_z_at_300_k_w_per_m_k": [0.59, 0.626, 0.615], "by_temperature_w_per_m_k": {"100 K": 0.334, "150 K": 0.443, "200 K": 0.518, "250 K": 0.571, "300 K": 0.61, "400 K": 0.663, "500 K": 0.696, "600 K": 0.717}, "notes_on_the_results": {"cautions": ["In this cell, some interpolated modes away from Γ are imaginary, and are left out."]}}, "dielectric_response": {"method": "Perturbation theory in r²SCAN+rVV10 by our DFT code, on a shifted 2×2×2 mesh, with the ions' part from the harmonic modes at Γ. One soft mode can dominate that part in a cell.", "known_error": "These weren't themselves checked against measurements. In 356 oxide cells both constants were a median 2% above those of a method in VASP, whose static constant erred by about 25% against measured oxides. That one was 1.6 to 1.8 times too high for five of nine films with much La or Zr, and only 0.4 to 0.6 of the four highest measured constants, those of Nb₂O₅, SrTa₂O₆, LaLuO₃ and a bismuth borate.", "electronic_dielectric_constant": 3.35, "static_dielectric_constant": 10.7, "mean_born_charges_e": {"O": -1.93, "Si": 3.64, "Te": 4.08}}, "run_times": ["r²SCAN+rVV10 relaxation, perturbation theory with a field and Allen–Feldman sums in our DFT code (102 atoms): 680 s on 16 vCPUs (AMD EPYC)."]}